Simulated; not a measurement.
{"formula": "LaIr2Sn2", "space_group": "I4/mmm", "property": "plasma frequency and Fermi velocity", "method": {"name": "r²SCAN", "program": "The DFT code and BoltzTraP2 26.3.1", "known_error": "In our tests on 28 metals, its plasma frequencies missed the measured ones by 13% in the median and were mostly too high, most of all in the magnets Fe and FeSn, at 1.7 and 2.6 times the measured."}, "notes": ["BoltzTraP2 interpolated the bands from 444 irreducible k-points. The sums over the Fermi surface are at 300 K, without spin–orbit coupling. The plasma frequency is Drude's, unscreened. All electrons are taken to have one mean free path λ, which isn't calculated. Correlations that make electrons heavier are left out."], "caution": "The crystal's structure or ground state is in some doubt; see the notes after the results.", "values": {"plasma_frequency_eV": 4.87, "rms_fermi_velocity_1e5_m_per_s": 5.41, "resistivity_times_mean_free_path_1e-16_ohm_m2": 12.0, "lowest_plasma_frequency_eV": 4.16, "highest_plasma_frequency_eV": 5.18, "resistivity_times_mean_free_path_along_best_axis_1e-16_ohm_m2": 10.5, "resistivity_times_mean_free_path_along_worst_axis_1e-16_ohm_m2": 16.4}, "structure": {"cell": {"a": 4.486, "c": 10.983}, "sites": [["La", "2a", 0, 0, 0], ["Ir", "4e", 0, 0, 0.386], ["Sn", "4d", 0, 0.5, 0.25]], "relaxed_in": "r²SCAN", "starting_structure": "a calculated one from the Alexandria database"}, "ground_state": {"method": "r²SCAN", "program": "dft", "energy_above_hull_meV_per_atom": 65, "magnetic_order": "none"}, "notes_on_the_results": {"notes": ["The plasma frequency is 5.18 eV in the ab plane and 4.16 along c, with a root mean square of 4.87. On their own k-mesh, these sums have 0.68 states per eV and atom at the Fermi level.", "The resistivity times λ is 10.5 × 10⁻¹⁶ Ω m² in the ab plane and 16.4 along c, with a harmonic mean of 12.0.", "The remaining notes are on the crystal's structure and ground state.", "The crystal lies 65 meV per atom above another structure of this formula, one built by analogy with a form of LaIr₂Ge₂, in space group P4/nmm."]}, "run_times": {"this_property": ["r²SCAN single point with band energies, 4 runs (5 atoms, 400 k-points): from 16 s (bands at 89 k-points) to 60 s (bands at 320 k-points) on 4 vCPUs (Intel Xeon), summing to 2.2 min.", "r²SCAN single point with band energies (5 atoms, 400 k-points, bands at 444 k-points): 11 s on 16 vCPUs (Intel Xeon).", "BoltzTraP2, band interpolation and Boltzmann transport, 3 runs (5 atoms, 5 bands): from 9 s (89 irreducible k-points) to 14 s (444 irreducible k-points) on 4 vCPUs (AMD EPYC), summing to 35 s.", "Together these used 14 vCPU-minutes."]}}